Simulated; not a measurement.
{"formula": "TlGdOSe", "space_group": "P4/nmm", "property": "magnetic ground state among collinear orders", "method": {"name": "r²SCAN+rVV10", "program": "dft", "known_error": "On compounds whose moments are Gd's in our tests, it told rightly whether a magnet has a net moment or is an antiferromagnet in 74 of 88, and gave a net moment to 14 of the 68 antiferromagnets. Its competing phases and elements may have used any of our builds. Put on one zero, their energies agreed within 0.13 meV per atom in nine of ten, but about one magnetic run in fifty ended in another state."}, "notes": ["The moments are spins alone, and a site's is that within a sphere whose radius is about 0.4 of its atom's shortest bond.", "The ground state leaves out spin–orbit coupling, which may narrow its gap.", "Without spin–orbit coupling, a narrow gap in r²SCAN+rVV10 of a compound of Sb, Te, Hg or Tl can be too wide as well as too narrow."], "caution": "Some of these results are doubtful; see the notes after them.", "structure": {"origin_choice": 2, "cell": {"a": 3.841, "c": 12.041}, "sites": [["Tl", "2c", 0.25, 0.25, 0.3902], ["Gd", "2c", 0.25, 0.25, 0.097], ["O", "2a", 0.75, 0.25, 0], ["Se", "2c", 0.25, 0.25, 0.751]], "relaxed_in": "r²SCAN+rVV10", "starting_structure": "a calculated one from the Open Quantum Materials Database"}, "values": {"magnetic_order": "antiferromagnetic", "kind_of_order_is_decided_in_this_method": true, "net_moment_μB_per_formula_unit": 0.0, "site_moments_μB": {"Gd": [6.84, -6.84]}, "list_of_orders": [{"order": "the ground state's order (spins opposed in all of the Gd–Gd pairs at 3.58 Å, none at 3.84 Å and all at 10.08 Å)", "energy_meV_per_magnetic_atom": -5.0}, {"order": "spins opposed in all of the Gd–Gd pairs at 3.58 Å, none at 3.84 Å and none at 10.08 Å", "energy_meV_per_magnetic_atom": -5.0}, {"order": "spins opposed in half of the Gd–Gd pairs at 3.58 Å, all at 3.84 Å and half at 10.08 Å", "energy_meV_per_magnetic_atom": -4.8}, {"order": "spins opposed in half of the Gd–Gd pairs at 3.58 Å, half at 3.84 Å and half at 10.08 Å", "energy_meV_per_magnetic_atom": -3.6}, {"order": "parallel spins", "energy_meV_per_magnetic_atom": 0}]}, "ground_state": {"method": "r²SCAN+rVV10", "program": "dft", "energy_above_hull_meV_per_atom": 41}, "notes_on_the_results": {"notes": ["By their coarse meshes of k-points, the list's energies can be several meV off.", "The crystal's relaxation began in space group C2 with 8 atoms in the primitive cell, and ended within 0.03 Å of the higher symmetry of space group P4/nmm.", "Spins are opposed in all of the Gd–Gd pairs at 3.58 Å and in none at 3.84 Å. The spins form alternating (001) layers, 2.3 to 9.7 Å apart.", "This is the lowest state found from seven collinear starts. The list's distances and energies, per Gd, are from rougher runs with fewer k-points, on the structure relaxed from parallel spins. With the two compared states relaxed and with the full k-points, this state lies 5.0 meV per Gd below parallel spins. The list leaves out further states, from −2.4 up.", "Its bands and formation energy have no values with spin–orbit coupling, since the further runs for that didn't find the crystal's gap again, even without the coupling.", "The sizes of their spin moments in μB with the coupling, and in brackets without it, are: Gd 6.81 (6.84)."]}}